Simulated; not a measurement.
{"formula": "RbBiMgTe3", "space_group": "P2_1/m", "property": "refractive index and optical absorption", "method": {"name": "r²SCAN+rVV10 by independent particles, moved to HSE06's gap, without excitons, local fields, phonons or spin–orbit coupling", "program": "dft", "known_error": "In our test on PbTe, whose gap spin–orbit coupling nearly closes, this method falsely made it a solar cell of 28% efficiency."}, "notes": ["If p, d or f levels of Bi and Te form a band edge, spin–orbit coupling mixes them, which can shrink the spread between polarisations.", "The onsets share the error of HSE06's gap. In our tests on 56 compounds of Tl, Pb or Bi, HSE06 without spin–orbit coupling missed the measured gap by 0.5 eV on average, and was usually too wide.", "Coordinates of k are in the reciprocal axes of the conventional cell.", "The remaining notes are on the crystal's structure and ground state.", "Without spin–orbit coupling, the gap in r²SCAN+rVV10 of a compound of Pb, Bi or Po can be far wider than the real one, as it is in PbTe and Bi₂Te₃.", "With spin–orbit coupling a gap in r²SCAN+rVV10 is usually too narrow, so it needn't be nearer the real one than the gap without."], "caution": "Some of these results are doubtful; see the notes after them.", "structure": {"cell": {"a": 9.887, "b": 4.551, "c": 10.591, "beta": 107.21}, "sites": [["Rb", "2e", 0.2067, 0.25, 0.245], ["Bi", "2e", 0.6699, 0.25, 0.1249], ["Mg", "2e", 0.0866, 0.25, 0.6118], ["Te", "2e", 0.1117, 0.25, 0.8794], ["Te", "2e", 0.5377, 0.25, 0.8346], ["Te", "2e", 0.7931, 0.25, 0.468]], "relaxed_in": "r²SCAN+rVV10", "starting_structure": "a calculated one from the Alexandria database"}, "values": {"refractive_index_at_long_wavelengths": 2.88, "electronic_permittivity": 8.31, "refractive_index_at_589_nm": 3.61, "refractive_index_at_589_nm_by_polarisation": {"at 12° from c": 3.09, "at 30° from a": 3.58, "along b": 4.08}, "birefringence_at_long_wavelengths": 0.353, "birefringence_at_589_nm": 0.986, "abbe_number": null, "onset_of_direct_absorption_at_1_per_μm_eV": 2.21, "onset_above_band_gap_eV": 0.27, "onset_of_direct_absorption_at_10_per_μm_eV": 2.4, "direct_absorption_at_589_nm_per_μm": 0, "efficiency_of_an_ideal_solar_cell_0.5_μm_thick_by_direct_absorption_percent": 15.7}, "ground_state": {"method": "r²SCAN+rVV10", "program": "dft", "energy_above_hull_meV_per_atom": 7, "magnetic_order": "none"}, "notes_on_the_results": {"notes": ["Spin–orbit coupling takes much of HSE06's least direct gap, so this spectrum, which lacks it, may be far from the real one.", "Every transition is moved up by 0.27 eV, which makes the least direct gap 2.21 eV, as in HSE06. The band gap in HSE06 is 1.94 eV, and without phonons nothing is absorbed between the two.", "The transition across r²SCAN+rVV10's least direct gap, at the zone-boundary point k = (0.5, 0, 0), is allowed: its Kane energy 2|p|²/m is 7.80 eV, as a mean over polarisations. That is summed over the 2 transitions within about 0.03 eV of the lowest.", "Some polarisation reaches 1 per μm at 2.21 eV, and at 2.54 eV all of them do, a spread of 0.33 eV. The first polarisation lies along b and the last at 3° from c, 90° apart.", "Up to 9 eV, the mean ε₂, smoothed by 0.1 eV, has peaks of 16 at 3.2 eV and 6.2 at 5.9 eV.", "The mean index rises by 0.7330 from 656 to 486 nm, for an Abbe number of 3.6, which doesn't count, since the crystal absorbs at or near those wavelengths.", "Sunlight (AM1.5G) offers 16.0 mA/cm² above the band gap of 1.94 eV, of which a film 500 nm thick on a mirror, with no reflection at its front, absorbs 10.4 by direct transitions. With only the radiative loss of a perfect absorber with that gap, a film's efficiency would be 15.7%.", "Spin–orbit coupling, which is left out, narrows the least direct gap by 0.92 eV, and may move the onsets by as much. The absorption at 589 nm could then be much stronger. A solar cell's efficiency could be far from this one."]}, "run_times": {"this_property": ["HSE06 single point with band energies (12 atoms, 30 k-points, bands at 8 k-points): 33 s on 16 vCPUs (Intel Xeon).", "r²SCAN+rVV10 single point with independent-particle optics (12 atoms, 36 k-points, 18-point k-mesh for the optics, 159 bands, k·p interpolation between the k-points): 1.7 min on 4 vCPUs (AMD EPYC).", "r²SCAN+rVV10 single point with independent-particle optics (12 atoms, 36 k-points, 1 k-point for the optics, 26 empty bands): 38 s on 4 vCPUs (AMD EPYC).", "Together these used 18 vCPU-minutes."]}}